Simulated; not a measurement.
{"formula": "BaCuSeF", "space_group": "P4/nmm", "property": "relaxed structure and ground state", "method": {"name": "r²SCAN0", "program": "dft", "in_general": "The crystal is relaxed with density functional theory in a plane-wave PAW code, using r²SCAN0, a hybrid of r²SCAN with a quarter of exact exchange, with spin. DFT starts from a learned potential's guess (PET-MAD or PET-OMat) where that lies near the starting structure, and from the starting structure too where the guess goes far. A few collinear magnetic orders are tried wherever a moment survives, and the relaxation keeps the starting symmetry unless such an order lowers it. All this is at 0 K, for perfectly ordered crystals, without zero-point energy, spin–orbit coupling, a Hubbard U or long-range dispersion forces. Here r²SCAN relaxes each crystal first and searches its magnetic orders. r²SCAN0 then relaxes it again on a coarser k-mesh, and its energy is corrected to the usual mesh by the change that r²SCAN shows between the two. In HSE06, where we tested it, that leaves an error of about 2 meV per atom in an insulator, and up to 20 in a metal. Where both functionals give a crystal no moments and a gap of over 0.15 eV, and r²SCAN shows that the coarser mesh displaces its structure, that is corrected in the same way.", "caveats": ["r²SCAN0 is meant for wide gaps. In our tests, those that it put under 5 eV were 0.8 eV too wide on average."]}, "structure": {"origin_choice": 2, "cell": {"a": 4.228, "c": 9.149}, "sites": [["Ba", "2c", 0.25, 0.25, 0.3302], ["Cu", "2a", 0.75, 0.25, 0], ["Se", "2c", 0.25, 0.25, 0.8465], ["F", "2b", 0.75, 0.25, 0.5]], "relaxed_in": "r²SCAN0", "starting_structure": "a calculated one from the Materials Project", "before_relaxation": {"space_group": "P4/nmm", "origin_choice": 2, "cell": {"a": 4.264, "c": 9.247}, "sites": [["Ba", "2c", 0.25, 0.25, 0.3276], ["Cu", "2a", 0.75, 0.25, 0], ["Se", "2c", 0.25, 0.25, 0.8488], ["F", "2b", 0.75, 0.25, 0.5]]}}, "values": {"volume_Å3_per_atom": 20.45, "density_g_per_cm3": 6.07, "formation_energy_eV_per_atom": -2.412, "band_gap_eV": 3.52, "least_direct_gap_eV": 3.52, "magnetic_order": "none"}, "notes_on_the_results": {"notes": ["Relaxed BaCuSeF: space group P4/nmm, 8 atoms in the primitive cell, 20.45 Å³ per atom, 6.07 g/cm³", "Neighbours: Ba has 4 F at 2.62 Å and 4 Se at 3.40 Å [BaF₄Se₄ square antiprism]. Cu has 4 Se at 2.54 Å and 4 Cu at 2.99 Å [CuSe₄ tetrahedron]. Se has 4 Cu at 2.54 Å and 4 Ba at 3.40 Å. F has 4 Ba at 2.62 Å. The shortest Ba–Cu distance is 3.69 Å.", "Formation energy: −2.412 eV per atom, from bcc Ba (space group Im-3m), fcc Cu (space group Fm-3m), trigonal Se (space group P3_121) and F₂ molecules.", "Magnetism: no moments.", "r²SCAN had relaxed the crystal to 20.43 Å³ per atom.", "Band gap (r²SCAN0): 3.52 eV, direct, at Γ. On this structure r²SCAN's gap is 1.76 eV, and direct. r²SCAN0 is meant for wide gaps. In our tests, those that it put under 5 eV were 0.8 eV too wide on average."]}, "run_times": {"this_calculation": ["r²SCAN single point, 4 runs (8 atoms): from 4 s (36 k-points) to 14 s (64 k-points, spin-polarised) on 4 vCPUs (AMD EPYC), summing to 35 s.", "r²SCAN relaxation (8 atoms, 64 k-points, 4 steps): 8 s on 4 vCPUs (AMD EPYC).", "r²SCAN0 relaxation (8 atoms, 36 k-points, 5 steps): 25 s on 16 vCPUs (AMD EPYC).", "r²SCAN single point with band energies, 2 runs (8 atoms, 64 k-points): 4 s (bands at 3 k-points) and 8 s (bands at 58 k-points) on 4 vCPUs (AMD EPYC).", "r²SCAN0 single point (8 atoms, 64 k-points): 16 s on 16 vCPUs (Intel Xeon).", "Together these used 15 vCPU-minutes."]}}